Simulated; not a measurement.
{"formula": "KLi3PbO4", "space_group": "P-1", "property": "Seebeck coefficient against doping and temperature", "of": {"carriers": "electrons"}, "method": {"name": "Boltzmann equation at a constant relaxation time, on HSE06's bands with spin–orbit coupling, as our own script fitted them to its levels and r²SCAN's", "program": "The DFT code and BoltzTraP2 26.3.1", "known_error": "In our only tests with gaps over 1 eV in r²SCAN, on three oxides and TiCoSb, whose gaps reach 2.2 eV, it fell short of all 14 measured coefficients, typically by a third."}, "notes": ["BoltzTraP2 interpolated the bands from 401 k-points that symmetry leaves distinct, and misses further points near the edges by about 2 meV.", "Each mass is that of one parabolic band with as many electrons and the same conductivity or Seebeck coefficient.", "The values without an axis are for grains of all orientations side by side. In so low a symmetry the axes are the conductivity's principal ones, which are found anew at each doping and temperature.", "While one sign of carrier conducts, the coefficient depends on how the relaxation time changes with energy, and not on its length. The second set of values has scattering in proportion to the density of states, which in doped crystals missed measurements by more, nearly always falling short, and sometimes had the wrong sign.", "The highest power factor is sought among the dopings of 10¹⁷ to 10²¹ per cm³ that give the coefficient the carriers' own sign, and leave the Fermi level within 0.5 eV of the gap.", "Doping only moves the Fermi level in the static crystal's bands, which is crude at 10²¹ per cm³. Phonon drag and polarons are left out, and whether the crystal can be so doped or so heated isn't calculated.", "The remaining notes are on the crystal's structure and ground state.", "The gap in r²SCAN is typically 20 to 30% too narrow, by our tests."], "caution": "Some of these results are doubtful; see the notes after them.", "values": {"net_doping_per_cm3": [1e+18, 1e+19, 1e+20, 1e+21], "seebeck_coefficient_microvolt_per_K": {"300 K": [-410, -219, -73, null], "600 K": [-502, -306, -131, null], "900 K": [-556, -360, -175, null]}, "seebeck_coefficient_with_scattering_by_density_of_states_microvolt_per_K": {"300 K": [-358, -172, -43, null], "600 K": [-448, -254, -87, null], "900 K": [-499, -303, -122, null]}, "seebeck_coefficient_by_axis_microvolt_per_K": {"best conducting": {"300 K": [-410, -219, -73, null], "600 K": [-501, -306, -131, null], "900 K": [-556, -359, -175, null]}, "second": {"300 K": [-410, -219, -73, null], "600 K": [-502, -307, -132, null], "900 K": [-558, -361, -177, null]}, "third": {"300 K": [-409, -218, -72, null], "600 K": [-501, -305, -130, null], "900 K": [-555, -358, -174, null]}}, "conductivity_over_relaxation_time_1e18_per_ohm_m_s": {"300 K": [0.052, 0.52, 4.8, null], "600 K": [0.049, 0.49, 4.6, null], "900 K": [0.046, 0.46, 4.3, null]}, "conductivity_over_relaxation_time_by_axis_1e18_per_ohm_m_s": {"best conducting": {"300 K": [0.059, 0.58, 5.4, null], "600 K": [0.056, 0.55, 5.2, null], "900 K": [0.052, 0.52, 4.9, null]}, "second": {"300 K": [0.051, 0.5, 4.6, null], "600 K": [0.048, 0.47, 4.5, null], "900 K": [0.045, 0.45, 4.3, null]}, "third": {"300 K": [0.047, 0.47, 4.3, null], "600 K": [0.044, 0.44, 4.1, null], "900 K": [0.041, 0.41, 3.9, null]}}, "fermi_level_above_the_conduction_band_bottom_eV": {"300 K": [-0.06, 0.01, 0.14, null], "600 K": [-0.17, -0.05, 0.12, null], "900 K": [-0.31, -0.13, 0.09, null]}, "conductivity_mass_in_electron_masses": {"300 K": [0.54, 0.55, 0.59, null], "600 K": [0.57, 0.58, 0.61, null], "900 K": [0.61, 0.62, 0.65, null]}, "seebeck_mass_in_electron_masses": {"300 K": [0.52, 0.52, 0.54, null], "600 K": [0.53, 0.53, 0.55, null], "900 K": [0.54, 0.54, 0.55, null]}, "highest_power_factor_over_relaxation_time_1e10_W_per_m_K2_s": {"300 K": 2.9, "600 K": 7.9, "900 K": 14}, "doping_at_that_power_factor_per_cm3": {"300 K": 3e+19, "600 K": 9e+19, "900 K": 2e+20}, "seebeck_coefficient_at_that_power_factor_microvolt_per_K": {"300 K": -130, "600 K": -136, "900 K": -143}, "gap_of_these_bands_eV": 3.01}, "structure": {"cell": {"a": 5.934, "b": 5.919, "c": 6.942, "alpha": 71.9, "beta": 73.08, "gamma": 88.25}, "sites": [["K", "2i", 0.011, 0.4888, 0.25], ["Li", "2i", 0.1279, 0.0514, 0.0927], ["Li", "2i", 0.1644, 0.0661, 0.5531], ["Li", "2i", 0.4607, 0.6834, 0.8452], ["Pb", "2i", 0.4936, 0.2435, 0.7037], ["O", "2i", 0.1719, 0.8807, 0.3657], ["O", "2i", 0.2328, 0.9397, 0.8327], ["O", "2i", 0.3281, 0.3446, 0.9702], ["O", "2i", 0.3615, 0.3622, 0.4353]], "relaxed_in": "r²SCAN", "starting_structure": "a measured one from the Crystallography Open Database"}, "ground_state": {"method": "r²SCAN", "program": "dft", "energy_above_hull_meV_per_atom": 0, "magnetic_order": "none"}, "notes_on_the_results": {"notes": ["The bands are r²SCAN's, corrected by a fit to HSE06's own levels at 67 k-points. Near the edges the fit misses a point that is left out of it by about 22 meV, on average.", "The bands have a gap of 3.01 eV, against a gap of 2.11 eV in r²SCAN with spin–orbit coupling.", "Within 0.3 eV of their bottom, the conduction bands have minima at Γ (one valley). Near the valence band's top the fit misses one of HSE06's own levels by 66 meV.", "A null Seebeck coefficient at one doping is where the Fermi level would lie over 0.5 eV beyond the gap, which wasn't calculated."]}, "run_times": {"this_property": ["r²SCAN+SOC single point with band energies, 8 runs (18 atoms, 48 k-points): from 10 s (bands at 7 k-points) to 41 s (bands at 81 k-points) on 16 vCPUs, summing to 3.7 min.", "Gaussian-process model of a hybrid's correction to the bands, 5 runs: 2 to 5 s each on 4 vCPUs (AMD EPYC), summing to 18 s.", "HSE06+SOC single point with band energies, 4 runs (18 atoms, 18 k-points, light settings): from 53 s (bands at 13 k-points) to 1.8 min (bands at 18 k-points) on 16 vCPUs (AMD EPYC), summing to 4.6 min.", "BoltzTraP2, band interpolation and Boltzmann transport (18 atoms, 12 bands, 401 irreducible k-points): 12 s on 4 vCPUs (AMD EPYC).", "BoltzTraP2, band interpolation and search for valleys (18 atoms, 12 bands, 401 irreducible k-points): 7 s on 4 vCPUs (AMD EPYC).", "Together these used 2.3 vCPU-hours."]}}